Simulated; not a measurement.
{"formula": "DyNbO4", "space_group": "I4_1/a", "property": "point defect", "of": {"defect": "Nb on Dy's site"}, "method": {"name": "HSE06 supercell at one k-point, with the atoms held where r²SCAN left them after a search in PBEsol, and corrected for its size", "program": "VASP 6.6.1, with our DFT code for the band gap and the permittivities, and pydefect 0.10.1 for the correction"}, "notes": ["Charges from +2 to −2 were calculated, in a supercell of 60 atoms whose images lie 9.9 Å apart. There, at one mean-value k-point, away from Γ, VASP relaxed 20 defect structures with PBEsol, and then, with r²SCAN, the best at each charge that the defect held. A relaxation stops, often at its first step in the second functional, once it is predicted to gain under 4 meV more in the first or 8 meV in the second, and that gain is counted. One that runs out of steps may have up to 50 meV left. The size correction (after Kumagai and Oba) uses a static permittivity of 14 to 21 by axis.", "Where Nb has a partly filled d or f shell, its levels are less sure, since its structures and spins come from semilocal functionals, and a hybrid too can misplace such a shell.", "Each charge's spin was chosen at a k-point that splits degenerate levels, and in PBEsol unless another came close there, so a higher one may be the true one. Only the nearest neighbours are listed, so longer bonds may be left out.", "In such a compound of Nb, HSE06's gap may be too wide as well as too narrow, and the levels' depths err with it.", "The remaining notes are on the crystal's structure and ground state.", "Dy is calculated as trivalent, with its 4f electrons held in the core, so their moment and levels are left out. Its PAW file is pslibrary's, regenerated with an added f projector that was set by agreement with VASP.", "The gap in r²SCAN is usually too narrow, but the 4f levels that are left out, above all Pr's and Tb's, can really lie inside a wide gap, and make the real one narrower still."], "caution": "Some of these results are doubtful; see the notes after them.", "values": {"host_band_gap_eV": 5.46, "stable_charges": null, "transition_levels": [{"charges": "+2/+1", "above_valence_band_eV": 3.32, "below_conduction_band_eV": 2.14}, {"charges": "+1/0", "above_valence_band_eV": 4.11, "below_conduction_band_eV": 1.34}, {"charges": "0/-2", "above_valence_band_eV": null, "below_conduction_band_eV": null}]}, "structure": {"origin_choice": 2, "cell": {"a": 5.191, "c": 10.965}, "sites": [["Dy", "4a", 0, 0.25, 0.125], ["Nb", "4b", 0, 0.25, 0.625], ["O", "16f", 0.1778, 0.0003, 0.2852]], "relaxed_in": "r²SCAN", "starting_structure": "a calculated one from the Materials Project"}, "ground_state": {"method": "r²SCAN", "program": "our DFT code", "energy_above_hull_meV_per_atom": 0, "magnetic_order_without_4f_moments": "none"}, "notes_on_the_results": {"notes": ["VASP then ran HSE06 on five of the defect's structures and on the perfect cell, with the atoms held. Those are the states that were stable in r²SCAN or might become so, with any other spin that lay lowest in PBEsol but that neither of the two could hold, and the hybrid hasn't tested any other charge. The valence-band top is the perfect cell's highest level, moved by r²SCAN's step from its k-point to the true top, and the gap of 5.5 eV is HSE06's by our DFT code. The 4f electrons of Dy are held in the core, so any band edge, level or trapping that they would bring is left out.", "The study in r²SCAN has these doubts. At a charge of −2, but for the move of the conduction-band bottom to HSE06's, electrons are bound hardly more deeply than in the perfect crystal, if at all, and may lie on the host. So that charge isn't counted. The charge −1 misses being stable by 0.54 eV. But its electron is taken to move with the conduction-band bottom from r²SCAN to HSE06, which adds 0.45 eV, while those at −2 aren't, in much the same structure. So it may be stable, and its energy and levels aren't settled. Whether a charge more negative than 0 is stable isn't known, since that turns on an energy that this method can't give. The hybrid ran only on its structures, so a level beside a charge of −2 isn't settled here either.", "As the Fermi level rises through the gap, the defect's charge seems to go from +2 to +1, then 0, then −2. (+2/+1) lies 3.32 eV above the valence-band top and 2.14 eV below the conduction-band bottom. (+1/0) lies 4.11 eV above the valence-band top and 1.34 eV below the conduction-band bottom. (0/−2) isn't settled, and came out 4.82 eV above the valence-band top and 0.64 eV below the conduction-band bottom. It takes more than one electron at once (negative U), and there the charge −1 lies 0.29 eV higher.", "Counting from the valence-band top, the study from r²SCAN's energies, in the same gap, has (+2/+1) at 3.45 eV; (+1/0) at 4.06 eV; (0/−2) at 4.77 eV. Not all of that study's levels are settled.", "At a charge of +2, it has 8 O at 2.01 to 2.33 Å, where Dy had 8 O at 2.33 to 2.37 Å. At a charge of +1, with one unpaired electron and 88% of the atoms' spin on one Nb, it has 8 O at 2.13 to 2.30 Å, where Dy had 8 O at 2.33 to 2.37 Å. At a charge of 0, with two unpaired electrons and 81% of the atoms' spin on one Nb, it has 8 O at 2.18 to 2.36 Å, where Dy had 8 O at 2.33 to 2.37 Å. At a charge of −2, with two unpaired electrons and 65% of the atoms' spin on two Nb, it has 8 O at 2.12 to 2.40 Å, where Dy had 8 O at 2.33 to 2.37 Å.", "At a charge of −1, HSE06 leaves a force of 1.4 eV/Å, net of any in the perfect cell, on an atom of a localised state that misses being stable by 0.29 eV, so that state might gain up to some tenths of an eV by relaxing.", "Another form of this crystal is 3 meV per atom lower, so this one may be unstable to a distortion that this supercell can't hold."], "on_the_method": {"known_error": "This sort of defect wasn't checked systematically, but donors' levels deeper than 0.1 eV were 0.3 eV from measured ones on average, and anion vacancies' 0.5 eV."}}, "run_times": {"this_property": ["Our DFT code, r²SCAN single point (12 atoms, 75 k-points): 5 s on 4 vCPUs (Intel Xeon).", "Our DFT code, HSE06 single point with band energies (12 atoms, 32 k-points, bands at 3 k-points): 28 s on 16 vCPUs (AMD EPYC).", "Our DFT code, r²SCAN single point with band energies (12 atoms, 128 k-points, bands at 4 k-points): 5 s on 4 vCPUs (Intel Xeon).", "Our DFT code, r²SCAN DFPT Γ-point phonons, permittivity and Born charges with their ground state (12 atoms, 75 k-points): 5.8 min on 4 vCPUs (Intel Xeon 6975P-C).", "pydefect, finite-size charge corrections, 23 runs: 2 to 3 s each on 4 vCPUs (AMD EPYC), summing to 47 s.", "Its runs, timed or not, include those on the perfect crystal, and the semilocal search for the defect's structures."]}}